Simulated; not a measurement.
{"formula": "CuZn2(AsO4)2", "space_group": "P-1", "property": "altermagnetism and spin splitting", "method": {"name": "r²SCAN", "program": "dft", "known_error": "Its classing of a given order agreed with a second analysis for all 137 antiferromagnets in our tests, so it is as sure as the calculated order and structure."}, "notes": ["The remaining notes are on the crystal's structure and ground state.", "r²SCAN can choose the wrong magnetic order, or give one to a crystal that really has none."], "caution": "The crystal's structure or ground state is in some doubt; see the notes after the results.", "structure": {"cell": {"a": 5.072, "b": 5.303, "c": 6.691, "alpha": 69.67, "beta": 86.9, "gamma": 67.95}, "sites": [["Cu", "1a", 0, 0, 0], ["Zn", "2i", 0.2708, 0.2364, 0.3131], ["As", "2i", 0.3638, 0.3602, 0.7751], ["O", "2i", 0.1318, 0.6984, 0.6518], ["O", "2i", 0.2327, 0.2074, 0.0068], ["O", "2i", 0.3166, 0.6284, 0.1664], ["O", "2i", 0.4094, 0.1541, 0.6217]], "relaxed_in": "r²SCAN", "starting_structure": "a measured one from the Crystallography Open Database"}, "values": {"is_altermagnet": false, "largest_spin_moment_within_a_sphere_μB": 0.69}, "ground_state": {"method": "r²SCAN", "program": "dft", "energy_above_hull_meV_per_atom": 0, "magnetic_order": "antiferromagnetic"}, "notes_on_the_results": {"notes": ["In the calculated order, spins are parallel out to 5.07 Å, and opposed in all of the Cu–Cu pairs at 5.30 Å and in all at 5.80 Å. The real crystal's pattern can be another.", "It isn't an altermagnet, since a translation takes one spin's atoms to the other's, which makes the two spins' bands the same at every k-point. None of the orders that were searched is one.", "The remaining notes are on the crystal's structure and ground state.", "Without a U, the gap in r²SCAN of a compound with moments on an open d shell can be several times too narrow."]}}